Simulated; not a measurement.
{"formula": "Cu3Ga", "space_group": "P6_3/mmc", "property": "relaxed structure and formation energy", "method": {"name": "r²SCAN", "program": "dft", "known_error": "On alloys and other crystals with few anions or none in our tests, it missed measured formation enthalpies by 0.05 eV per atom and volumes by 1.5% on average. Its competing phases and elements may have used any of our builds. Put on one zero, their energies agreed within 0.13 meV per atom in nine of ten, but about one magnetic run in fifty ended in another state."}, "notes": ["A learned potential took the relaxation's first steps, and DFT finished it. No distortion of lower symmetry was looked for, except any that an order of spins or orbitals brings, so the crystal may be unstable against one.", "The hull is built from a list of measured and predicted phases of these elements, in the same method. Most of those were relaxed by a learned potential and then loosely by DFT, which in a few left the potential's cell as it was.", "In our tests the cohesive energies of 22 transition metals missed by 0.4 eV per atom on average, and a compound carries its elements' errors in proportion.", "The states at the Fermi level are averaged over about 0.1 eV.", "The formation energy is relative to fcc Cu and α-Ga.", "The relaxed crystal is itself among the listed phases, one from the Materials Project."], "values": {"formation_energy_eV_per_atom": -0.105, "energy_above_hull_meV_per_atom": 0, "cohesive_energy_eV_per_atom": 3.74, "band_gap_eV": 0.0, "states_at_fermi_level_per_eV_per_atom": 0.3, "unenhanced_sommerfeld_coefficient_mJ_per_K2_per_mol_of_atoms": 0.71, "density_g_per_cm3": 8.91, "volume_Å3_per_atom": 12.14, "magnetic_order": "none", "dimensions_of_bonding": 3, "is_polar": false, "nearest_neighbours_Å": {"Cu–Cu": 2.56, "Cu–Ga": 2.58}, "neighbours": {"Cu": "8 Cu (2 at 2.56, 4 at 2.57 and 2 at 2.61 Å) and 4 Ga at 2.58 Å [anticuboctahedron]", "Ga": "12 Cu at 2.58 Å [anticuboctahedron]"}, "shortest_distances_of_other_pairs_Å": {"Ga–Ga": 3.65}, "lowest_mixture_of_other_formulas": [{"formula": "Cu4Ga", "space_group": "Pnma", "share_of_atoms": 0.536, "formation_energy_eV_per_atom": -0.087, "structure_is_by_analogy": true}, {"formula": "Cu9Ga4", "space_group": "P-43m", "share_of_atoms": 0.464, "formation_energy_eV_per_atom": -0.118, "structure_is_from": "the Materials Project"}], "energy_above_that_mixture_meV_per_atom": -4}, "structure": {"cell": {"a": 5.168, "c": 4.198}, "sites": [["Cu", "6h", 0.8347, 0.6694, 0.25], ["Ga", "2c", "1/3", "2/3", 0.25]], "relaxed_in": "r²SCAN", "before_relaxation": {"source": "a calculated one from the Materials Project", "space_group": "P6_3/mmc", "cell": {"a": 5.157, "c": 4.201}, "sites": [["Cu", "6h", 0.8346, 0.6692, 0.25], ["Ga", "2c", "1/3", "2/3", 0.25]]}}, "notes_on_the_results": {"notes": ["Another structure of this formula, one built by analogy with a form of Cu₃Al, in space group Pmmn, is level with the crystal, and has nearly the same volume.", "No lower state came from starting with parallel spins."]}, "run_times": {"relaxation_and_ground_state": ["The learned potential PET-MAD, first guess at the structure, which DFT may not use (8 atoms): 22 s on 4 vCPUs (Intel Xeon).", "r²SCAN single point, 5 runs (8 atoms): from 5 s (441 k-points, light settings) to 9 s (150 k-points, spin-polarised) on 4 vCPUs, summing to 34 s.", "r²SCAN relaxation (8 atoms, 441 k-points, 6 steps): 24 s on 4 vCPUs (Intel Xeon Platinum 8175M).", "r²SCAN relaxation (8 atoms, 1,200 k-points, 6 steps): 11 s on 16 vCPUs (AMD EPYC).", "r²SCAN single point with band energies (8 atoms, 640 k-points, bands at 209 k-points): 18 s on 4 vCPUs (Intel Xeon 6975P-C).", "Together these used 9.5 vCPU-minutes."]}}